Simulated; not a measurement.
{"formula": "BaSrMgZn", "space_group": "P4mm", "property": "orbital make-up of the electronic states", "method": {"name": "r²SCAN, with Löwdin's projections of the states", "program": "our DFT code", "known_error": "In our tests on 61 crystals, our DFT code and VASP agreed within 0.05 eV on a centre and 1 point on a share nine times in ten, but another choice of orbitals often changes a share by 10 to 60% of itself, and typically moves a centre by 0.1 eV, or by 0.3 for an early metal's d and 0.7 for a metal's p."}, "notes": ["Our DFT code projects the states on free atoms' orbitals, made orthogonal by Löwdin's method, and our own script averages over energy, so counts and shares are approximate.", "A shell's centre is the mean energy of the middle 80% of its filled states, over all its element's atoms, and its marks are the means around their 10% and 90% points. Its count includes its share of the bonds, so a formally empty shell has one too.", "In our tests against measurement (in arXiv:1505.05245 and arXiv:2007.11150), r²SCAN put the d states of Zn and Cd 1.6 to 3.2 eV too high.", "Energies are from the Fermi level, and states are counted down to −17 eV. A shell may have gaps between its marks, so its centre is a mean and needn't be a level. Weight in a distant band can pull a mark far out, and the centre too.", "Densities of states are of both spins, and are converged to about 5%, except beside narrow peaks and in dips. Those at the Fermi level are averaged over about 0.1 eV, so beside a steep edge they take in its tail.", "The rest of the states lies in shells that aren't named, such as most elements' outer s, or in no orbital, as between the atoms. Most metals' empty p shells aren't projected on, so their neighbours' counts and shares take in part of that weight.", "The empty d shells of Ba and Sr are projected on for the shares, and not for the counts.", "The d shells of Ba and Sr are wide enough to take in part of the neighbours' states, so their weight at the Fermi level can be too high.", "These states are calculated without spin–orbit coupling, which would split Ba 5p."], "values": {"filled_shells": {"Ba 5p": {"electrons_per_atom": 6.0, "centre_eV": -14.16, "lower_mark_eV": -14.4, "upper_mark_eV": -13.9}, "Zn 3d": {"electrons_per_atom": 10.0, "centre_eV": -7.19, "lower_mark_eV": -7.2, "upper_mark_eV": -7.1}}, "states_at_the_fermi_level_per_eV_per_atom": 0.68, "mean_states_per_eV_per_atom_in_ranges_from_the_fermi_level": {"−1.5 to 0 eV": 0.64, "−0.3 to 0 eV": 0.74, "0 to 0.3 eV": 0.85, "0 to 1.5 eV": 0.71}, "shares_at_the_fermi_level_percent": {"Sr 4d": 32, "Ba 5d": 31, "the rest": 36}, "states_at_the_fermi_level_per_eV_per_atom_of_its_element": {"Ba 5d": 0.85, "Sr 4d": 0.88, "Zn 3d": 0.005}}, "structure": {"cell": {"a": 4.054, "c": 8.536}, "sites": [["Ba", "1a", 0, 0, 0], ["Sr", "1a", 0, 0, 0.4502], ["Mg", "1b", 0.5, 0.5, 0.7087], ["Zn", "1b", 0.5, 0.5, 0.244]], "relaxed_in": "r²SCAN", "starting_structure": "a calculated one from the Alexandria database"}, "ground_state": {"method": "r²SCAN", "program": "our DFT code", "energy_above_hull_meV_per_atom": 45, "magnetic_order": "none"}, "notes_on_the_results": {"notes": ["Within 1.5 eV of the Fermi level the density of states, per eV and atom and averaged over about 0.1 eV, is highest (1.12) at −0.40 eV. It stays above half of that from −0.93 to +1.08 eV. Within 1.5 eV of the Fermi level it is lowest (0.23) at the lower end of that range."]}, "run_times": {"this_property": ["Our DFT code, r²SCAN single point with density of states, 2 runs (4 atoms, 324 k-points, 2,048-point k-mesh for the density of states): 36 to 37 s each on 4 vCPUs (AMD EPYC).", "Of these, the runs added for the analysis of the shells (methods run: r²SCAN) used 2.5 vCPU-minutes.", "Of these, the runs added for the analysis of the Fermi level (methods run: r²SCAN) used 2.4 vCPU-minutes.", "A calculation may also rest on runs that weren't added for it."]}}